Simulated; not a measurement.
{"formula": "Nd3Fe5O12", "space_group": "Ia-3d", "property": "relaxed structure and formation energy", "method": {"name": "r²SCAN+U (U = 2.5 eV on Fe)", "program": "our DFT code", "known_error": "On oxides and halides with a U in our tests, it missed measured formation enthalpies by 0.03 eV per atom and volumes by 1% on average. Its competing phases and elements may have used any of our builds. Put on one zero, their energies agreed within 0.13 meV per atom in nine of ten, but about one magnetic run in fifty ended in another state."}, "notes": ["A learned potential took the relaxation's first steps, and DFT finished it. No distortion of lower symmetry was looked for, except any that an order of spins or orbitals brings, so the crystal may be unstable against one.", "The hull is built from a list of measured and predicted phases of these elements, in the same method. Most of those were relaxed by a learned potential and then loosely by DFT, which in a few left the potential's cell as it was.", "The energies of the metals with a U, and of O₂, F₂ and Cl₂, each have a shift that is fitted to measured formation enthalpies.", "A label such as Fe1 counts that element's sites, in the structure's order.", "The formation energy is relative to double hcp Nd, Fe's fitted energy and O₂'s fitted energy.", "Our list of phases has no other structure of this formula, so none was compared.", "Nd is calculated as trivalent, with its 4f electrons held in the core, so their moment and levels are left out. Its PAW file is pslibrary's, regenerated with an added f projector that was set by agreement with VASP.", "Holding 4f in the core leaves false steps in formation energy from one lanthanide to the next. In our tests against measurement, and relative to La₂O₃, the sesquioxides in plain r²SCAN are bound too weakly by 0.4 eV for each Pr, 0.25 for Nd and 0.1 for Sm, and too strongly by up to 0.1 for Tb to Er and 0.2 for Tm. Gd's and Lu's, with 4f in the valence, are 0.15 and 0.2 too weak on that scale. The steps are smaller in alloys. The energy above the hull mostly cancels these steps. A frozen 4f shell overstates the lanthanides' contraction. In our r²SCAN tests against measured cells, insulators' volumes were typically 2% too large with Pr or Nd and 1 to 2% too small with Dy to Tm, against 0.5% too large with Y, La or Lu.", "In our tests on oxides, the gap in r²SCAN with a U missed measured ones by 0.5 eV on average, and was about as often too wide as too narrow.", "r²SCAN+U can choose the wrong magnetic order, or give one to a crystal that really has none."], "values": {"formation_energy_eV_per_atom": -2.527, "energy_above_hull_meV_per_atom": 3, "band_gap_eV": 2.15, "gap_is_direct": false, "least_direct_gap_eV": 2.32, "density_g_per_cm3": 5.94, "volume_Å3_per_atom": 12.63, "magnetic_order_without_4f_moments": "ferrimagnetic", "kind_of_order_is_decided_in_this_method": true, "net_moment_without_4f_moments_μB_per_formula_unit": 5.0, "dimensions_of_bonding": 3, "is_polar": false, "nearest_neighbours_Å": {"Fe–O": 1.88, "Nd–O": 2.43}, "neighbours": {"Nd": "8 O (4 at 2.43 and 4 at 2.53 Å)", "Fe1": "6 O at 2.04 Å [FeO₆ octahedron, angles 86 to 94°]", "Fe2": "4 O at 1.88 Å [FeO₄ tetrahedron, angles 100 to 114°]", "O": "2 Fe at 1.88 and 2.04 Å (129° apart) and 2 Nd at 2.43 and 2.53 Å"}, "shortest_distances_of_other_pairs_Å": {"Nd–Fe": 3.16, "Fe–Fe": 3.53, "Nd–Nd": 3.87}, "lowest_mixture_of_other_formulas": [{"formula": "NdFeO3", "space_group": "Pnma", "share_of_atoms": 0.75, "formation_energy_eV_per_atom": -2.806, "structure_is_from": "the Materials Project"}, {"formula": "Fe2O3", "space_group": "R-3c", "share_of_atoms": 0.25, "formation_energy_eV_per_atom": -1.703, "structure_is_from": "the Materials Project"}], "energy_above_that_mixture_meV_per_atom": 3}, "measured": ["Measured at 298 K: a = 12.613 Å (Komori et al., Acta Crystallographica E, 2009; COD 2223288). The relaxed volume is 0.7% larger. In the measured cell, the relaxed fractional coordinates put every atom within 0.01 Å of its measured place.", "Measured: volume 12.54 Å³/atom (298 K, diffraction).", "Measured: volume 12.60 Å³/atom (293 K, diffraction)."], "structure": {"cell": {"a": 12.641}, "sites": [["Nd", "24c", 0.125, 0, 0.25], ["Fe", "16a", 0, 0, 0], ["Fe", "24d", 0.375, 0, 0.25], ["O", "96h", 0.0295, 0.0532, 0.6491]], "relaxed_in": "r²SCAN+U (U = 2.5 eV on Fe)", "before_relaxation": {"source": "a measured one from the Crystallography Open Database", "space_group": "Ia-3d", "cell": {"a": 12.613}, "sites": [["Nd", "24c", 0.125, 0, 0.25], ["Fe", "16a", 0, 0, 0], ["Fe", "24d", 0.375, 0, 0.25], ["O", "96h", 0.0293, 0.0531, 0.6493]]}}, "notes_on_the_results": {"notes": ["Through its 8 O, Nd shares edges with 4 Nd and 6 Fe, and corners with 4 Fe. Through its 6 O, Fe1 shares edges with 6 Nd, and corners with 6 Fe (Fe–O–Fe 129°). Through its 4 O, Fe2 shares edges with 2 Nd, and corners with 4 Nd and 4 Fe (Fe–O–Fe 129°).", "The relaxed crystal is itself among the listed phases, one from the Materials Project, and the Materials Project or the COD lists a sample in its space group.", "Occupations of the d shells' natural orbitals, out of 1 for each spin, with U = 2.5 eV on Fe: Fe1, majority 1.00 × 3, 0.99 × 2 and minority 0.26 × 2, 0.09 × 3; Fe2, majority 1.00, 0.99 × 4 and minority 0.23 × 2, 0.19, 0.14, 0.12.", "The band gap runs from the top of the valence bands at Γ in the majority spin to the bottom of the conduction bands at Γ in the other. The least direct gap within one spin lies at Γ."]}, "run_times": {"relaxation_and_ground_state": ["The learned potential PET-OMat, first guess at the structure, which DFT may not use (80 atoms): 14 s on 4 vCPUs (AMD EPYC).", "Our DFT code, r²SCAN+U single point (80 atoms, 3×3×3 k-mesh, spin-polarised): 2.7 min on 4 vCPUs (Intel Xeon Platinum 8124M).", "Our DFT code, r²SCAN+U single point, 80 runs: from 12 s (80 atoms, 3×3×3 k-mesh, light settings) to 4.3 min (80 atoms, 3×3×3 k-mesh, spin-polarised, light settings) on 16 vCPUs, summing to 2.0 h.", "Our DFT code, r²SCAN+U single point (80 atoms, 4×4×4 k-mesh, spin-polarised): 5 s on one H100 GPU.", "Our DFT code, r²SCAN+U relaxation, 2 runs (80 atoms, 3×3×3 k-mesh, spin-polarised, 5 steps): 41 to 48 s each on 16 vCPUs (AMD EPYC).", "Our DFT code, r²SCAN+U single point (80 atoms, 3×3×3 k-mesh, spin-polarised): 24 min on 16 vCPUs (Intel Xeon).", "Our DFT code, r²SCAN+U single point with band energies (80 atoms, 4×4×4 k-mesh, bands at 8 k-points, spin-polarised): 5 s on one H100 GPU.", "Our DFT code, r²SCAN+U single point with band energies (80 atoms, 4×4×4 k-mesh, bands at 8 k-points, spin-polarised): 87 s on 16 vCPUs (Intel Xeon Platinum 8488C).", "Our DFT code, r²SCAN+U single point with band energies (80 atoms, 4×4×4 k-mesh, bands at 2 k-points, spin-polarised): 3.9 min on 4 vCPUs (Intel Xeon Platinum 8124M).", "Together these used 40 vCPU-hours and 10 s of an H100."]}}